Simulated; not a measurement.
{"formula": "NaAtBr2", "space_group": "R-3m", "property": "refractive index and optical absorption", "method": {"name": "r²SCAN with spin–orbit coupling, by independent particles, with the shift that would give HSE06's gap without the coupling, and without excitons, local fields or phonons", "program": "dft", "known_error": "In our tests it missed 15 measured gaps of compounds of Tl, Pb or Bi by 0.4 eV on average, mostly too low, and eight refractive indices were 4% too high."}, "notes": ["Each transition is smeared by 0.1 eV, which limits how well an onset is placed.", "The remaining notes are on the crystal's structure and ground state.", "Nearly all the compounds of At from which the hull is built are copies of like elements' compounds, so a missing competing phase is likelier than usual.", "Spin–orbit coupling, left out unless a result names it, is strong in At. In our r²SCAN tests it raised four astatides' formation energies by 0.2 eV per At atom, lowered KAtF₄'s by as much, and narrowed the astatides' gaps by up to 0.9 eV.", "The ground state's two gaps alone don't show whether spin–orbit coupling has inverted the bands.", "With spin–orbit coupling a gap in r²SCAN+rVV10 is usually too narrow, unless the bands are inverted, so it needn't be nearer the real one than the gap without."], "caution": "Some of these results are doubtful; see the notes after them.", "structure": {"cell": {"a": 4.455, "c": 25.365}, "sites": [["Na", "3a", 0, 0, 0], ["At", "3b", 0, 0, 0.5], ["Br", "6c", 0, 0, 0.3901]], "relaxed_in": "r²SCAN+rVV10", "starting_structure": "a guess, made by putting other elements into another crystal's structure, with its cell estimated from like compounds, by learned potentials and a fit to DFT's volumes"}, "values": {"refractive_index_at_long_wavelengths": 1.97, "electronic_permittivity": 3.88, "refractive_index_at_589_nm": 2.1, "refractive_index_at_589_nm_by_polarisation": {"across c": 1.77, "along c": 2.63}, "birefringence_at_long_wavelengths": 0.683, "birefringence_at_589_nm": 0.857, "abbe_number": null, "onset_of_direct_absorption_at_1_per_μm_eV": 2.12, "onset_above_band_gap_eV": 0.78, "onset_of_direct_absorption_at_10_per_μm_eV": 3.93, "direct_absorption_at_589_nm_per_μm": 0.98, "efficiency_of_an_ideal_solar_cell_0.5_μm_thick_by_direct_absorption_percent": 15.9}, "ground_state": {"method": "r²SCAN+rVV10", "program": "dft", "energy_above_hull_meV_per_atom": 48, "magnetic_order": "none"}, "notes_on_the_results": {"notes": ["Every transition is moved up by 0.67 eV, which without the coupling would make the least direct gap 1.78 eV, as in HSE06. The coupling narrows r²SCAN's least direct gap by 0.37 eV, to 0.74 eV, which the shift makes 1.41 eV. It narrows r²SCAN's band gap by 0.36 eV, and the same change turns the 1.69 eV in HSE06 into 1.33 eV.", "Direct absorption that is under 1 per μm, but can still matter in a thick piece, begins at the least direct gap of 1.41 eV.", "Some polarisation reaches 1 per μm at 1.92 eV, and at 2.29 eV all of them do, a spread of 0.37 eV. By axis, it is first reached at 1.92 eV across c and 2.29 eV along c.", "Up to 8 eV, the mean ε₂, smoothed, has peaks of 0.86 at 3.1 eV, 7.7 at 4.6 eV and 2.3 at 6.0 eV.", "Light of 589 nm lies above the direct gap, so the index there is the real part of a complex one, which we haven't tested and which can change fast with the wavelength. The mean index rises by 0.0762 from 656 to 486 nm, for an Abbe number of 14.4, which doesn't count, since the crystal absorbs at or near those wavelengths.", "Sunlight (AM1.5G) offers 35.2 mA/cm² above the band gap of 1.33 eV, of which a film 500 nm thick on a mirror, with no reflection at its front, absorbs 17.0. With only the radiative loss of a perfect absorber with that gap, a film's efficiency would be 15.9%.", "Without the coupling, by the same functional and shift, absorption would reach 1 per μm at 2.76 eV, which is 1.07 eV above its band gap of 1.69 eV; the spread between polarisations would be 1.17 eV; at 589 nm the absorption would be 0.17 per μm and the index 2.10; a film's efficiency would be 8.0%.", "The remaining notes are on the crystal's structure and ground state.", "At its size, the gap in r²SCAN+rVV10 is typically 20 to 40% too narrow, by our tests, and can be under half the real one."]}, "run_times": {"this_property": ["r²SCAN single point, 2 runs (4 atoms): 5 s (64 k-points) and 8 s (338 k-points) on 4 vCPUs (AMD EPYC).", "r²SCAN single point with band energies, 2 runs (4 atoms, 64 k-points): 5 s (bands at 6 k-points) and 8 s (bands at 50 k-points) on 4 vCPUs (AMD EPYC).", "HSE06 single point with band energies (4 atoms, 108 k-points, bands at 1 k-point): 30 s on 16 vCPUs (AMD EPYC).", "r²SCAN+SOC single point with band energies (4 atoms, 64 k-points, with a search for the band edges): 21 s on 16 vCPUs (AMD EPYC).", "r²SCAN+SOC single point with independent-particle optics (4 atoms, 196 k-points, 5,292-point k-mesh for the optics, 52 empty bands): 5.8 min on 16 vCPUs (Intel Xeon).", "r²SCAN single point with independent-particle optics (4 atoms, 196 k-points, 5,292-point k-mesh for the optics, 26 empty bands): 39 s on 16 vCPUs (Intel Xeon).", "r²SCAN single point with independent-particle optics (4 atoms, 196 k-points, 26 empty bands): 3.0 min on 4 vCPUs (Intel Xeon).", "Together these used 2.2 vCPU-hours."]}}